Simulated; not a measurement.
{"formula": "Th7Fe3", "space_group": "P6_3mc", "property": "a calculation that gave no result", "of": {"calculation": "the spins' linear response", "settings": {"transition": "Néel", "functional": "r2SCAN"}}, "method": {"name": "the spins' linear response, for the crystal as relaxed in r²SCAN", "program": "dft"}, "notes": ["The remaining notes are on the crystal's structure and ground state.", "r²SCAN puts the magnetic metals Cr, Fe and Co too low in energy beside many of their compounds, so one that has been made can seem unstable, most of all where that element is among its competing phases.", "r²SCAN can give a metal moments that are too large, or that the real one lacks, and can choose the wrong order."], "structure": {"cell": {"a": 9.642, "c": 6.283}, "sites": [["Th", "2b", "1/3", "2/3", 0], ["Th", "6c", 0.1241, 0.8759, 0.2275], ["Th", "6c", 0.4581, 0.5419, 0.5262], ["Fe", "6c", 0.1828, 0.8172, 0.765]], "relaxed_in": "r²SCAN", "starting_structure": "a calculated one from the Materials Project"}, "ground_state": {"method": "r²SCAN", "program": "dft", "energy_above_hull_meV_per_atom": 73, "magnetic_order": "antiferromagnetic"}, "notes_on_the_results": {"notes": ["The calculation in r²SCAN gave no ordering temperature. The response couldn't be completed, as happens where a moment dies on the finer mesh or the state is unstable, so there are no values."]}, "run_times": {"this_calculation": ["r²SCAN single point (20 atoms, 45 k-points, spin-polarised, light settings): 91 s on 4 vCPUs (Intel Xeon).", "r²SCAN single point with exchange couplings, stopped by an error (20 atoms, 200 k-points, spin-polarised): 3.5 min on 32 vCPUs (AMD EPYC).", "Together these used 2.0 vCPU-hours."]}}